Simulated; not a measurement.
{"film": "Cu", "face": "Cu(111)", "precursor": "Cu(hfac)(vtms)", "co_reactants": ["H2O2"], "abbreviations": {"vtms": "vinyltrimethylsilane, SiC5H12", "Hhfac": "hexafluoroacetylacetone (enol), C5H2O2F6", "hfac": "hexafluoroacetylacetonate, C5HO2F6"}, "about": "A calculated cycle of thermal atomic layer deposition (ALD), in growth on one face of the film itself, so it says nothing of nucleation on another material. Its values are calculated, and use a measurement only where they say so. The precursor and the process may never have been tried, and volatility wasn't calculated. * marks an adsorbed species, (g) a gas and (s) a solid. Formulas show which atoms are joined, and no multiple bonds.", "caveat": "In rev-vdW-DF2's tests of this slab with Cl, CO and an adatom, a finer k-mesh than the energies' moved an energy of adsorption by up to 0.02 eV (1.4%), a wider cell (where the site was the same) by 0.03 eV (2.2%), and more held layers by 0.04 eV (3.0%), where the percentages are of those energies' mean size.", "series": ["Thermal ALD on Cu(111) with H2O2, in which the metal's precursor changes", "Thermal ALD on Cu(111) from Cu(hfac)(vtms), in which the co-reactant changes", "Thermal ALD from Cu(hfac)(vtms) and H2O2, in which the film or its face changes"], "method": {"slab": "The slab was cut from the crystal at rev-vdW-DF2's lattice (a = 3.608 Å), and is 6.2 Å thick, with its lowest 50% of atoms held.", "dft": "Plane-wave PAW DFT in our DFT code. Each adsorbed fragment and each step was calculated alone on a slab about 11 to 14 Å wide. Learned potentials proposed poses and paths, and rev-vdW-DF2 gave the structures and the adsorbates' harmonic vibrations. r²SCAN+rVV10, optB88-vdW and RPBE are single points on those. optB88-vdW is close kin to rev-vdW-DF2, so their agreement shows little. RPBE has no dispersion, and can leave a molecule unbound on those structures, which acts as a false barrier to its landing, so its kinetics means little for bulky precursors.", "network": "The steps were listed by rule: the loss of each ligand, the scissions of small fragments, chosen transfers of H and of ligands, and the ways to volatile products. A step outside that list may be faster. A metal complex or silane that any of our cycles doses is taken only in the pose in which it lands, even where a step makes it on the face. Some have a form that is lower by 0.2 to about 2 eV, so such a step can be far too slow. A larger ligand breaks down only by the one or two routes that a rough search with the learned potential PET-MAD found easiest, and takes H in one order. That choice matters: for one Ru precursor, adding other cycles' carbon fragments cut the growth 7 to 600 times, and the precursor's own deposition thousands of times.", "rates": "Harmonic transition-state theory, on the adsorbates' own modes less a saddle's lowest, with those under 50 cm⁻¹ raised to that, and ideal gases with their full entropy. There's no tunnelling, and equivalent paths count once. Diffusion and a molecule's landing in its adsorbed state are assumed to have no barrier. An atom joins or leaves a solid, with no barrier, as a bare adatom. On a flat face a lone one usually lies well above the solid, so the last ligand may leave more easily at a real step or island. A metal atom can also do so with one of the face's O, as at a kink, and in a further run with one halogen. Either can give etching, which may or may not be real. Where DFT's layers of a compound film's own elements, or of Al or Zn, gather into islands, atoms also pass straight between those and the solids, which can speed etching as well as growth, though a step's values are a lone adatom's. Other atoms first have to leave theirs.", "simulation": "Our own mean-field rate equations, with 15 sites a nm² and nothing fitted to measurements, ran from the clean face for up to 100 cycles. Residues can go on building up for thousands, so even a growth that isn't marked as still changing may later fall, or stop. By-products never return, one with a metal, Si or B but no C or H leaves no faster than its vapour pressure in that functional allows (where it isn't also a reactant, and the calculated solids and 100 Pa of O2 can make it up; RPBE's is often many powers of ten above the others', and can give false etching), and the face keeps its structure. In a cycle, residues stay on top and block the face, and a solid that their chemical potentials favour is only noted. The precursor was also run by itself, on the steps that all its cycles on this face share, and once more with its metal's carbides, nitrides, oxides and phosphides free to grow and one atomic layer of the film within reach. Any carbon of its own can also become graphite, with no barrier, in a third such run, and in no other. In those three its own O, and its N except on a nitride, are crowded as its other fragments are. No other solid has a surface of its own, so the model can miss the growth of an oxide that ends a real window. The cycles ended sooner only where they repeated exactly, or were very slow to integrate. Any others are marked as still changing if their deposit varied by over 5% plus 0.005 atoms a nm² in the last 30, unless they swing. A swing's mean can depend on the time steps. Bare foreign adatoms that are under 1e-20 a site name no solid, unless the face also holds islands of them, or bare carbon chains.", "crowding": "A fragment's binding weakens as in DFT's layers of it, or of one with the same two or more atoms other than H, and steeply beyond the densest, which a small cell can make too sharp for a large ligand. Any other, and NH3, is raised by the layer's spreading pressure times its van der Waals footprint, and if it's volatile by at most its binding. Any attraction in DFT's layers is left out, unless single atoms gather into islands. A gas with a calculated vapour pressure counts as volatile above 1e-4 Pa, a sharp switch that can itself start or stop the growth. Only this cycle's own layers lend their curves, so another cycle on this face may crowd the same fragment differently. A molecule that may lie on top of the layer takes almost no room, so one that evaporates slowly can pile up past a layer. A metal complex's saddle is raised as its reactants are, and any other by the mean of its two sides. There are no hydrogen bonds between unlike species, so NH3 and H2O are hindered too much. In 5678 of our rev-vdW-DF2 calculations of a fragment or a saddle in a layer of another, made after this rule was chosen, the mean rise was 0.52 eV, and 0.80 eV by this rule, whose mean error was 0.50 eV (77% of the rises' mean size). 40% of those layers were of O, CO, Cl or F, and 75% on pure metals. A full layer can jam, since a step's products need their whole size in it, which can give a false lack of growth. Growth can be very sensitive to those sizes: making one residue 7% smaller cut one cycle's a hundredfold, and giving fragments that differ only in H their own sizes, in place of one, moved some onsets by over 200 K, in several functionals alike. The model also assumes that H crowds only H, that bare metal atoms crowd only each other, that a co-reactant's own O, N, halogen, Si, B, Al or Zn species crowd only each other (but for O beside a halide or oxide precursor), and that all the rest crowd each other. In DFT's layers those groups do crowd each other. The assumption stands in for a real layer's defects and for reactions on top of it, so the groups' amounts can add up to more than a real face holds. One further run has a single group. Where a layer was calculated in two cells, and its lone fragment binds more strongly in the wider one than in the narrower, that gain is left out, as is any smaller repulsion."}, "checks_against_measurements": ["This model missed our pass mark against published processes (70% of each outcome right, and temperatures within 50 K, better than guessing their median and 75% in order). So did an earlier version, whose cases guided its changes. It ran at its own doses, on flat faces, and is fitted to no case, but wasn't built blind to any. Growth counted, self-limited or not, at any temperature that the paper tried, unless one foreign solid stayed favoured. The figures are rev-vdW-DF2's. Its new cases are too few for a pass. Of 6 processes that grew the metal, it grew it in 3, but all of those are just old cases with one more dose. In 6 that grew an oxide or a nitride, it grew no metal, but nothing else either. For 7 precursors, its temperatures of decomposition were a mean 219 K from the published ones (42% of the absolute temperature; +162 K with its sign), or 120 K (23%; +40 K) if their carbon can become graphite, against 85 K for guessing their median. Many of the published ones are only upper bounds, and one is disputed. On the old cases, which are no test of the changes, it grew the metal in 19 of the 24 that did (RPBE in 4, and rev-vdW-DF2 in 2 if every adsorbate crowds every other), and wrongly in 3 of the 11 that didn't. It was off by 78 K (16%; +58 K) in 18 lowest reported temperatures of growth, against 47 K for guessing, and by 267 K (50%; +255 K) in 8 of decomposition, or 126 K (24%; +37 K) with graphite, against 86 K. Temperatures outside 50 to 650 °C count as those ends, and without graphite 9 of the 15 precursors didn't decompose below 650 °C. Most of the processes that grew the metal burn the ligands of Ru, Rh or Ir, and none confirms the model's growth from a chloride, or of a silicide or an aluminide.", "The model also missed our pass mark on published processes for Co, Cu, Ni, Pt, W and four nitrides, with no silicide or aluminide among them. They were listed beforehand, but the model was then changed after runs on closely related cycles, and a few weren't calculated. In rev-vdW-DF2 it grew the metal in 13 of 15 that did (7 if every adsorbate crowds every other, and 4 in RPBE), though two of those were only a Cu precursor's own decomposition. The count stayed at 13 until more of nitrogen's steps were added, which made it 14, but that came after these results had been seen, so the gain is no test. It grew the metal in just 2 of 12 more that had been set aside as poorer tests. It grew a conducting nitride in 2 of 10 that did, and only from 450 °C. Of 28 that gave an oxide, another nitride or nothing, it wrongly grew the conductor in 11 (4 with that crowding), and nothing in 14. With O₂ or O₃ as the only co-reactant, all 12 processes of Co, Cu, Ni and W really gave oxides, but it gave the metal in 7. It was off by a mean 122 K (23% of the absolute temperature; +89 K with its sign) in 11 lowest reported temperatures of growth, most of all on the nitrides, against 79 K for guessing their median. In 11 temperatures of decomposition, many only bounds and none on Cu or Ni, it was off by 264 K (51%; +264 K), or 135 K (26%; +84 K) with graphite, against 66 K. Those figures count as 650 °C the 2 that didn't grow below that, and the 7 that didn't decompose (1 with graphite).", "Against the tabulated enthalpies of 26 whole reactions of 12 precursors (halides, carbonyls and RuO₄), for each molecule of precursor, the mean absolute error was 1.57 eV (47% of the mean size) in rev-vdW-DF2, 1.59 (47%) in r²SCAN+rVV10, 1.94 (57%) in optB88-vdW and 1.76 (52%) in RPBE. Every one was too far uphill in every method, so the methods' spread doesn't show this error. VASP repeated three of them in all but RPBE, and was a further 0.05 to 0.36 eV uphill (2% to 13% of the error). In rev-vdW-DF2, 93 differences between them of over 0.3 eV (5.1 on average) were 15% off, and 95% had the right sign. So rev-vdW-DF2 missed our pass mark (0.5 eV and 15%). For 3 that burn two precursors' ligands, the mean absolute error was 5.53 eV (8.9% of the mean size) in rev-vdW-DF2, 4.46 (7.1%) in r²SCAN+rVV10, 5.67 (9.1%) in optB88-vdW and 4.88 (7.8%) in RPBE. So rev-vdW-DF2 missed our pass mark (the same).", "Against 15 barriers of small molecules on Ru, Rh, Ir and NiAl, derived from measurements (three are those of functionals that match molecular beams, one of them RPBE), the mean absolute error was 0.41 eV (46% of the mean size) in rev-vdW-DF2, 0.50 (55%) in r²SCAN+rVV10, 0.35 (39%) in optB88-vdW and 0.16 (18%) in RPBE. On average rev-vdW-DF2 put the 7 from the gas 0.56 eV (77%) too low, the 5 splittings on the surface 0.29 eV (31%) too low and the 3 recombinations 0.28 eV (22%) too high. In rev-vdW-DF2, 29 differences between them of over 0.2 eV (0.87 on average) were 58% off, and 86% had the right sign. So rev-vdW-DF2 missed our pass mark (0.2 eV and 25%, with differences under 50% off and 85% right in sign). RPBE met it. Trends between faces are barely tested. No measured case had a halogen, a precursor or a large ligand, or was on Mo or a silicide.", "Against 9 binding energies of H, O and small molecules on Ru, Rh and Ir, derived from measurements, the mean absolute error was 0.33 eV (29% of the mean size) in rev-vdW-DF2, 0.49 (43%) in r²SCAN+rVV10, 0.33 (29%) in optB88-vdW and 0.29 (25%) in RPBE. In rev-vdW-DF2, all of them were too strong. RPBE's error is mostly that of NH₃ and two alkanes, which it binds too weakly or not at all. So rev-vdW-DF2 missed our pass mark (0.2 eV and 25%, with differences under 50% off and 85% right in sign). Trends between faces are barely tested. No measured case had a halogen, a precursor or a large ligand, or was on Mo or a compound."], "this_network": {"fragments": 123, "steps": {"with a saddle": 190, "with no saddle on their lowest proposed path": 1, "with an estimated top": 4, "dropped, since a fragment of theirs falls apart by itself": 1}, "layers": 14}, "how_steps_are_given": "All are for the bare face, and count from reactants that lie apart, so crowding changes them. A rate is the constant times each reactant's coverage, and a landing's is for one site at its dose's pressure. The lists of fastest steps rank only scissions, chosen transfers and desorption, and not additions or most other reverse steps, which may be faster.", "cycle": {"simulation": "rev-vdW-DF2's at 325 °C", "outcome": "self-limited growth", "its last cycle's balance for each Cu atom, to two figures, without traces but with side reactions, which an endless supply of gas can make huge": "Cu(hfac)(vtms)(g) + 5.2 H2O2(g) → Cu(s) + vtms(g) + 4.6 CO2(g) + 0.33 CO(g) + 0.064 O2(g) + 2.7 H2O(g) + 6 HF(g)", "route": "One closed route along that cycle's net flows, for one unit of Cu. Others run beside it, so its net reaction needn't be the balance.", "net": {"reaction": "Cu(hfac)(vtms)(g) + 11/2 H2O2(g) → Cu(s) + vtms(g) + 5 CO2(g) + 3 H2O(g) + 6 HF(g)", "electronic energy, and free energy at 200, 300 and 400 °C with each gas at 1 bar, in eV": {"rev-vdW-DF2": [-18.79, -24.97, -26.18, -27.37], "r²SCAN+rVV10": [-18.9, -25.09, -26.29, -27.48], "optB88-vdW": [-18.78, -24.97, -26.17, -27.37], "RPBE": [-20.55, -26.74, -27.94, -29.14]}, "by_other_methods": {"about": "Enthalpy at 298 K, partly from measurement. The gases and the solid's free atoms are in each method, in Gaussians, with rev-vdW-DF2's vibrations. It has no spin–orbit coupling, whose lowering of a heavy atom would put deposition further downhill. No rate or simulation uses it. Against the tabulated enthalpies of 12 reductions of gaseous halides and oxides by H₂, the mean absolute error was 0.46 eV (20% of the mean size) in ωB97M-V, 0.55 (23%) in ωB97M(2) and 0.35 (15%) in CCSD(T). So ωB97M-V missed our pass mark (0.5 eV and 15%). On the 26 reactions by which the slabs' methods were checked, the mean absolute error was 0.72 eV (21% of the mean size) in ωB97M-V, 0.85 (25%) in ωB97M(2) and 0.32 (9.4%) in CCSD(T). On the 3 that burn ligands, the mean absolute error was 1.68 eV (2.7% of the mean size) in ωB97M-V, 1.68 (2.7%) in ωB97M(2) and 0.32 (2.1%) in CCSD(T) (on the 1 that gave a value). No scored case had Rh or Ir.", "enthalpy_at_25_°C_eV": {"CCSD(T)": -20.18, "ωB97M-V": -19.82, "ωB97M(2)": -20.15}}}, "doses": [{"dose": "Cu(hfac)(vtms)", "sum": "Cu(hfac)(vtms)(g) + 3 O* → Cu(s) + vtms(g) + CF3C(O)O* + CO2(g) + CCO* + HF(g) + 2 F*", "steps": [{"step": "Cu(hfac)(vtms)(g) → Cu(hfac)(vtms)*", "rev-vdW-DF2": [-1.21, 0.0, 3.6, 3.6, 3.5], "r²SCAN+rVV10": [-1.69, 0.0, 3.6, 3.6, 3.5], "optB88-vdW": [-1.57, 0.0, 3.6, 3.6, 3.5], "RPBE": [0.81, 0.81, -10.1, -8.4, -7.2]}, {"step": "Cu(hfac)(vtms)* → Cu(vtms)* + hfac*", "rev-vdW-DF2": [0.3, 0.3, 10.7, 11.3, 11.7], "r²SCAN+rVV10": [0.18, 0.18, 11.9, 12.1, 12.2], "optB88-vdW": [0.41, 0.41, 9.4, 10.3, 10.9], "RPBE": [0.07, 0.07, 12.7, 12.7, 12.8], "bonds_at_the_saddle": "Cu–O 2.42 Å", "log10_prefactor": 13.9}, {"step": "Cu(vtms)* → Cu* + vtms*", "note": "Its top is the highest of several saddles.", "rev-vdW-DF2": [0.73, 0.81, 4.4, 5.9, 7.0], "r²SCAN+rVV10": [0.72, 0.84, 4.2, 5.7, 6.8], "optB88-vdW": [0.73, 0.79, 4.7, 6.2, 7.2], "RPBE": [1.13, 1.13, 0.9, 3.1, 4.6], "bonds_at_the_saddle": "Cu–C 3.09 Å", "log10_prefactor": 13.1}, {"step": "vtms* → vtms(g)", "rev-vdW-DF2": [0.59, 0.59, 11.5, 12.5, 13.1], "r²SCAN+rVV10": [0.9, 0.9, 8.2, 9.7, 10.8], "optB88-vdW": [0.66, 0.66, 10.7, 11.8, 12.6], "RPBE": [-0.61, 0.0, 13.0, 13.1, 13.1], "log10_prefactor": 17.7}, {"step": "Cu* → Cu(s)", "reaction_energy_eV": {"rev-vdW-DF2": -0.81, "r²SCAN+rVV10": -0.97, "optB88-vdW": -0.76, "RPBE": -0.7}}, {"step": "hfac* + O* → CF3C(O)2CHC(CF3)O*", "rev-vdW-DF2": [-0.1, 0.27, 9.3, 9.8, 10.1], "r²SCAN+rVV10": [-0.22, 0.25, 9.5, 10.0, 10.3], "optB88-vdW": [-0.09, 0.25, 9.5, 9.9, 10.2], "RPBE": [0.34, 0.61, 5.7, 6.8, 7.6], "bonds_at_the_saddle": "C–O 1.83 Å", "log10_prefactor": 12.2}, {"step": "CF3C(O)2CHC(CF3)O* → CHC(CF3)O* + CF3C(O)O*", "rev-vdW-DF2": [-0.4, 0.67, 6.6, 7.8, 8.6], "r²SCAN+rVV10": [-0.25, 0.72, 6.2, 7.4, 8.3], "optB88-vdW": [-0.31, 0.75, 5.8, 7.2, 8.1], "RPBE": [-1.1, 0.64, 7.0, 8.1, 8.9], "bonds_at_the_saddle": "C–C 1.95 Å", "log10_prefactor": 13.7}, {"step": "CHC(CF3)O* → CHC(CF2)O* + F*", "rev-vdW-DF2": [0.81, 0.99, 2.9, 4.6, 5.9], "r²SCAN+rVV10": [0.68, 0.9, 3.8, 5.4, 6.5], "optB88-vdW": [0.75, 0.93, 3.5, 5.1, 6.3], "RPBE": [1.05, 1.38, -1.3, 1.2, 2.9], "bonds_at_the_saddle": "C–F 2.05 Å", "log10_prefactor": 13.3}, {"step": "CHC(CF2)O* + O* → CHC(O)CF2O*", "rev-vdW-DF2": [-1.33, 0.22, 10.2, 10.6, 10.9], "r²SCAN+rVV10": [-1.47, 0.24, 10.0, 10.4, 10.7], "optB88-vdW": [-1.3, 0.2, 10.4, 10.8, 11.0], "RPBE": [-1.11, 0.38, 8.5, 9.2, 9.7], "bonds_at_the_saddle": "C–O 2.31 Å", "log10_prefactor": 12.5}, {"step": "CHC(O)CF2O* → CHC(O)CFO* + F*", "rev-vdW-DF2": [-0.45, 0.15, 11.2, 11.5, 11.7], "r²SCAN+rVV10": [-0.37, 0.17, 11.0, 11.3, 11.5], "optB88-vdW": [-0.51, 0.12, 11.6, 11.8, 11.9], "RPBE": [-0.9, 0.19, 10.8, 11.2, 11.4], "bonds_at_the_saddle": "C–F 1.66 Å", "log10_prefactor": 12.8}, {"step": "CHC(O)CFO* + O* → CHC(O)CF(O)O*", "rev-vdW-DF2": [0.53, 0.82, 3.8, 5.2, 6.3], "r²SCAN+rVV10": [0.47, 0.83, 3.7, 5.2, 6.2], "optB88-vdW": [0.55, 0.83, 3.6, 5.1, 6.2], "RPBE": [0.87, 1.08, 1.0, 2.9, 4.3], "bonds_at_the_saddle": "C–O 1.86 Å", "log10_prefactor": 12.4}, {"step": "CHC(O)CF(O)O* → OCFO* + CHCO*", "rev-vdW-DF2": [-1.49, 0.49, 8.0, 8.9, 9.5], "r²SCAN+rVV10": [-1.42, 0.51, 7.9, 8.8, 9.4], "optB88-vdW": [-1.53, 0.5, 7.9, 8.8, 9.4], "RPBE": [-1.99, 0.57, 7.2, 8.2, 8.9], "bonds_at_the_saddle": "C–C 1.89 Å", "log10_prefactor": 13.2}, {"step": "OCFO* → CO2* + F*", "rev-vdW-DF2": [-0.13, 0.54, 8.1, 9.1, 9.8], "r²SCAN+rVV10": [-0.1, 0.59, 7.6, 8.7, 9.5], "optB88-vdW": [-0.19, 0.51, 8.5, 9.4, 10.1], "RPBE": [-0.41, 0.51, 8.5, 9.4, 10.0], "bonds_at_the_saddle": "C–F 1.62 Å", "log10_prefactor": 13.9}, {"step": "CO2* → CO2(g)", "rev-vdW-DF2": [0.14, 0.14, 12.6, 12.7, 12.8], "r²SCAN+rVV10": [0.21, 0.21, 11.9, 12.1, 12.2], "optB88-vdW": [0.19, 0.19, 12.1, 12.3, 12.4], "RPBE": [-0.08, 0.0, 13.0, 13.1, 13.1], "log10_prefactor": 14.0}, {"step": "CHCO* + O* → CCO* + OH*", "rev-vdW-DF2": [-0.58, 0.51, 8.5, 9.3, 9.8], "r²SCAN+rVV10": [-0.65, 0.54, 8.2, 9.0, 9.6], "optB88-vdW": [-0.55, 0.56, 7.9, 8.7, 9.4], "RPBE": [-0.56, 0.53, 8.3, 9.1, 9.6], "bonds_at_the_saddle": "C–H 1.34 Å, H–O 1.32 Å", "log10_prefactor": 13.7}, {"step": "OH* + F* → HF* + O*", "rev-vdW-DF2": [0.8, 0.8, 6.6, 8.1, 9.0], "r²SCAN+rVV10": [1.12, 1.12, 3.2, 5.3, 6.8], "optB88-vdW": [0.83, 0.83, 6.3, 7.9, 8.8], "RPBE": [0.46, 0.47, 8.9, 9.6, 10.1], "bonds_at_the_saddle": "F–H 1.16 Å, H–O 1.22 Å", "log10_prefactor": 15.1}, {"step": "HF* → HF(g)", "rev-vdW-DF2": [0.15, 0.15, 11.9, 12.1, 12.2], "r²SCAN+rVV10": [0.2, 0.2, 11.4, 11.6, 11.8], "optB88-vdW": [0.17, 0.17, 11.7, 11.9, 12.0], "RPBE": [0.02, 0.02, 13.0, 13.1, 13.1], "log10_prefactor": 13.4}]}, {"dose": "H2O2", "sum": "CF3C(O)O* + 11/2 H2O2(g) + CCO* + 2 F* → 4 CO2(g) + 3 H2O(g) + 5 HF(g) + 3 O*", "steps": [{"step": "CF3C(O)O* → CF2C(O)O* + F*", "rev-vdW-DF2": [0.8, 1.35, -0.6, 1.8, 3.5], "r²SCAN+rVV10": [0.48, 1.27, 0.3, 2.5, 4.2], "optB88-vdW": [0.74, 1.28, 0.1, 2.4, 4.1], "RPBE": [1.35, 1.67, -4.0, -1.0, 1.1], "bonds_at_the_saddle": "C–F 2.14 Å", "log10_prefactor": 13.7}, {"step": "CF2C(O)O* → CFC(O)O* + F*", "rev-vdW-DF2": [0.12, 0.7, 6.2, 7.5, 8.4], "r²SCAN+rVV10": [-0.02, 0.66, 6.5, 7.7, 8.6], "optB88-vdW": [0.1, 0.66, 6.6, 7.8, 8.7], "RPBE": [0.15, 0.71, 6.0, 7.3, 8.3], "bonds_at_the_saddle": "C–F 2.15 Å", "log10_prefactor": 13.6}, {"step": "H2O2(g) → H2O2*", "times": "11/2", "rev-vdW-DF2": [-0.38, 0.0, 5.1, 5.1, 5.1], "r²SCAN+rVV10": [-0.54, 0.0, 5.1, 5.1, 5.1], "optB88-vdW": [-0.42, 0.0, 5.1, 5.1, 5.1], "RPBE": [0.07, 0.07, 1.9, 2.2, 2.5]}, {"step": "H2O2* → 2 OH*", "times": "11/2", "rev-vdW-DF2": [-3.24, 0.08, 11.9, 12.0, 12.1], "r²SCAN+rVV10": [-3.82, 0.05, 12.1, 12.2, 12.3], "optB88-vdW": [-3.26, 0.07, 11.9, 12.0, 12.1], "RPBE": [-2.69, 0.2, 10.6, 10.9, 11.2], "bonds_at_the_saddle": "O–O 1.53 Å", "log10_prefactor": 12.7}, {"step": "2 OH* → H2O* + O*", "times": "3", "rev-vdW-DF2": [0.55, 0.55, 8.4, 9.3, 9.9], "r²SCAN+rVV10": [0.78, 0.78, 5.9, 7.5, 8.5], "optB88-vdW": [0.56, 0.56, 8.3, 9.3, 9.8], "RPBE": [0.26, 0.34, 10.2, 10.7, 11.0], "bonds_at_the_saddle": "O–H 1.38 Å, H–O 1.11 Å", "log10_prefactor": 14.2}, {"step": "H2O* → H2O(g)", "times": "3", "rev-vdW-DF2": [0.31, 0.31, 11.7, 12.1, 12.3], "r²SCAN+rVV10": [0.44, 0.44, 10.2, 10.8, 11.3], "optB88-vdW": [0.32, 0.32, 11.5, 11.9, 12.2], "RPBE": [-0.04, 0.0, 13.0, 13.1, 13.1], "log10_prefactor": 14.8}, {"step": "CFC(O)O* + O* → OC(O)CFO*", "rev-vdW-DF2": [-1.82, 0.58, 6.6, 7.7, 8.5], "r²SCAN+rVV10": [-1.51, 0.64, 6.0, 7.2, 8.0], "optB88-vdW": [-1.83, 0.56, 6.8, 7.9, 8.6], "RPBE": [-2.39, 0.57, 6.7, 7.8, 8.5], "bonds_at_the_saddle": "C–O 2.42 Å", "log10_prefactor": 12.8}, {"step": "OC(O)CFO* → OC(O)CO* + F*", "rev-vdW-DF2": [0.54, 1.07, 1.9, 3.8, 5.1], "r²SCAN+rVV10": [0.22, 0.92, 3.5, 5.1, 6.3], "optB88-vdW": [0.51, 1.03, 2.3, 4.1, 5.4], "RPBE": [1.02, 1.55, -3.2, -0.5, 1.5], "bonds_at_the_saddle": "C–F 1.85 Å", "log10_prefactor": 13.2}, {"step": "OC(O)CO* → CO2* + CO*", "rev-vdW-DF2": [-1.14, 0.12, 12.7, 12.9, 13.1], "r²SCAN+rVV10": [-1.02, 0.25, 11.3, 11.8, 12.1], "optB88-vdW": [-1.13, 0.09, 13.0, 13.1, 13.1], "RPBE": [-1.66, 0.0, 13.0, 13.1, 13.1], "bonds_at_the_saddle": "C–C 1.81 Å", "log10_prefactor": 14.0}, {"step": "OH* + F* → HF* + O*", "times": "5", "values": "as above"}, {"step": "CCO* + O* → CC(O)O*", "rev-vdW-DF2": [0.86, 1.18, 0.2, 2.4, 3.9], "r²SCAN+rVV10": [1.08, 1.3, -1.1, 1.3, 3.0], "optB88-vdW": [0.9, 1.21, -0.1, 2.1, 3.6], "RPBE": [0.78, 1.28, -0.9, 1.5, 3.1], "bonds_at_the_saddle": "C–O 1.79 Å", "log10_prefactor": 12.8}, {"step": "CC(O)O* → CO2* + C*", "rev-vdW-DF2": [0.43, 0.76, 5.6, 7.0, 8.0], "r²SCAN+rVV10": [0.47, 0.78, 5.4, 6.9, 7.9], "optB88-vdW": [0.41, 0.75, 5.7, 7.1, 8.1], "RPBE": [0.1, 0.69, 6.3, 7.6, 8.5], "bonds_at_the_saddle": "C–C 2.13 Å", "log10_prefactor": 13.7}, {"step": "HF* → HF(g)", "times": "5", "values": "as above"}, {"step": "C* + O* → CO*", "rev-vdW-DF2": [-2.74, 0.99, 3.0, 4.8, 6.1], "r²SCAN+rVV10": [-2.49, 1.15, 1.2, 3.3, 4.8], "optB88-vdW": [-2.74, 0.99, 3.0, 4.8, 6.1], "RPBE": [-3.07, 0.97, 3.2, 5.0, 6.2], "bonds_at_the_saddle": "C–O 2.02 Å", "log10_prefactor": 13.5}, {"step": "CO* + O* → CO2*", "times": "2", "rev-vdW-DF2": [-0.66, 0.68, 6.0, 7.2, 8.1], "r²SCAN+rVV10": [-0.32, 0.81, 4.6, 6.1, 7.1], "optB88-vdW": [-0.69, 0.65, 6.3, 7.5, 8.3], "RPBE": [-1.24, 0.62, 6.6, 7.7, 8.6], "bonds_at_the_saddle": "C–O 1.73 Å", "log10_prefactor": 13.2}, {"step": "CO2* → CO2(g)", "times": "4", "values": "as above"}]}]}, "competing_reactions": {"fastest_steps_of_each_reactant_and_ligand": {"Cu(hfac)(vtms)*": [{"step": "Cu(hfac)(vtms)* → Cu(vtms)* + hfac*", "values": "as above"}, {"step": "Cu(hfac)(vtms)* → Cu(hfac)(vtms)(g)", "rev-vdW-DF2": [1.21, 1.21, 5.1, 7.3, 8.7], "r²SCAN+rVV10": [1.69, 1.69, 0.1, 3.1, 5.2], "optB88-vdW": [1.57, 1.57, 1.3, 4.1, 6.0], "RPBE": [-0.81, 0.0, 13.0, 13.1, 13.1], "log10_prefactor": 17.9}, {"step": "Cu(hfac)(vtms)* + H* → Cu(vtms)* + Hhfac*", "note": "Its top is the highest of several saddles.", "rev-vdW-DF2": [0.4, 0.88, 4.7, 6.2, 7.3], "r²SCAN+rVV10": [0.72, 1.07, 2.7, 4.6, 5.9], "optB88-vdW": [0.51, 0.93, 4.1, 5.7, 6.9], "RPBE": [-0.31, 0.8, 5.5, 6.9, 7.9], "bonds_at_the_saddle": "Cu–O 2.01 Å, O–H 1.31 Å", "log10_prefactor": 14.0}], "H2O2*": [{"step": "H2O2* → 2 OH*", "values": "as above"}, {"step": "H2O2* → H2O2(g)", "rev-vdW-DF2": [0.38, 0.38, 11.4, 12.0, 12.3], "r²SCAN+rVV10": [0.54, 0.54, 9.8, 10.6, 11.2], "optB88-vdW": [0.42, 0.42, 11.1, 11.7, 12.1], "RPBE": [-0.07, 0.0, 13.0, 13.1, 13.1], "log10_prefactor": 15.3}, {"step": "hfac* + H2O2* → Hhfac* + OOH*", "rev-vdW-DF2": [0.0, 0.0, 11.3, 11.2, 11.0], "r²SCAN+rVV10": [0.17, 0.17, 9.7, 10.0, 10.3], "optB88-vdW": [0.0, 0.0, 11.5, 11.3, 11.2], "RPBE": [-0.14, 0.02, 10.9, 10.8, 10.7], "bonds_at_the_saddle": "O–H 1.39 Å, O–H 1.10 Å", "log10_prefactor": 11.2}], "vtms*": [{"step": "vtms* → vtms(g)", "values": "as above"}, {"step": "vtms* → Si(CH3)3* + CH2CH*", "rev-vdW-DF2": [0.44, 0.88, 2.6, 4.2, 5.4], "r²SCAN+rVV10": [0.26, 0.8, 3.5, 5.0, 6.0], "optB88-vdW": [0.54, 0.97, 1.7, 3.5, 4.7], "RPBE": [0.67, 1.17, -0.5, 1.6, 3.2], "bonds_at_the_saddle": "C–Si 2.49 Å", "log10_prefactor": 12.0}, {"step": "vtms* → Si(CH3)2(CHCH2)* + CH3*", "rev-vdW-DF2": [0.35, 1.42, -2.9, -0.3, 1.5], "r²SCAN+rVV10": [0.13, 1.32, -1.9, 0.6, 2.3], "optB88-vdW": [0.47, 1.54, -4.2, -1.4, 0.6], "RPBE": [0.72, 1.84, -7.4, -4.0, -1.7], "bonds_at_the_saddle": "Si–C 2.25 Å", "log10_prefactor": 12.2}], "hfac*": [{"step": "hfac* + H2O2* → Hhfac* + OOH*", "values": "as above"}, {"step": "hfac* + O* → CF3C(O)CC(CF3)O* + OH*", "rev-vdW-DF2": [-0.19, 0.71, 6.3, 7.3, 8.1], "r²SCAN+rVV10": [-0.28, 0.77, 5.6, 6.7, 7.6], "optB88-vdW": [-0.12, 0.77, 5.6, 6.8, 7.6], "RPBE": [0.05, 0.87, 4.5, 5.9, 6.8], "bonds_at_the_saddle": "C–H 1.35 Å, H–O 1.30 Å", "log10_prefactor": 13.5}, {"step": "hfac* → CF2C(O)CHC(CF3)O* + F*", "rev-vdW-DF2": [0.14, 0.92, 3.3, 4.9, 6.0], "r²SCAN+rVV10": [-0.16, 0.85, 4.0, 5.5, 6.5], "optB88-vdW": [0.12, 0.87, 3.8, 5.3, 6.4], "RPBE": [0.69, 1.33, -1.2, 1.2, 2.9], "bonds_at_the_saddle": "C–F 1.93 Å", "log10_prefactor": 13.0}]}, "the_precursor_alone": {"gases_given_off_less_taken_up_per_nm2": {"Cu(hfac)(vtms)(g)": -3.3, "vtms(g)": 3.3, "HF(g)": 2.0, "Cu(hfac)2(g)": 0.3, "C2H2(g)": 0.24, "Hhfac(g)": 0.067, "H2(g)": 0.0099}, "left_on_each_nm2": {"CF3C(O)CC(CF3)O*": 2.1, "F*": 1.2, "CCO*": 1.1}, "one_of_its_routes": "Cu(hfac)(vtms)(g) → 1/2 Cu(s) + 1/2 Cu(hfac)2(g) + vtms(g)", "steps": [{"step": "Cu(hfac)(vtms)(g) → Cu(hfac)(vtms)*", "values": "as above"}, {"step": "Cu(hfac)(vtms)* → Cu(vtms)* + hfac*", "values": "as above"}, {"step": "Cu(vtms)* → Cu* + vtms*", "values": "as above"}, {"step": "Cu* + hfac* → Cu(hfac)*", "times": "1/2", "rev-vdW-DF2": [-0.62, 0.06, 11.7, 11.8, 11.9], "r²SCAN+rVV10": [-0.56, 0.12, 11.2, 11.4, 11.5], "optB88-vdW": [-0.59, 0.04, 12.0, 12.1, 12.1], "RPBE": [-1.07, 0.0, 12.4, 12.4, 12.4], "bonds_at_the_saddle": "Cu–O 3.89 Å", "log10_prefactor": 12.4}, {"step": "Cu(hfac)* + hfac* → Cu(hfac)2*", "times": "1/2", "rev-vdW-DF2": [-0.04, 0.06, 11.8, 11.9, 12.0], "r²SCAN+rVV10": [0.01, 0.12, 11.1, 11.3, 11.5], "optB88-vdW": [-0.16, 0.0, 13.0, 12.9, 12.8], "RPBE": [0.17, 0.21, 10.1, 10.5, 10.8], "bonds_at_the_saddle": "Cu–O 2.46 Å", "log10_prefactor": 12.4}, {"step": "Cu(hfac)2* → Cu(hfac)2(g)", "times": "1/2", "rev-vdW-DF2": [1.65, 1.65, 0.3, 3.3, 5.3], "r²SCAN+rVV10": [2.08, 2.08, -4.2, -0.5, 2.1], "optB88-vdW": [2.04, 2.04, -3.8, -0.1, 2.4], "RPBE": [-0.42, 0.0, 13.0, 13.1, 13.1], "log10_prefactor": 17.8}, {"step": "vtms* → vtms(g)", "values": "as above"}, {"step": "Cu* → Cu(s)", "times": "1/2", "values": "as above"}]}, "by_thermodynamics": {"Cu(hfac)(vtms)": {"reaction": "Cu(hfac)(vtms)(g) → SiO2(s) + Cu(s) + 33/4 C(s) + 7/4 CH4(g) + 6 HF(g)", "electronic energy, and free energy at 200, 300 and 400 °C with each gas at 1 bar, in eV": {"rev-vdW-DF2": [-8.85, -13.02, -13.82, -14.61], "r²SCAN+rVV10": [-8.83, -13.0, -13.8, -14.59], "optB88-vdW": [-8.92, -13.08, -13.89, -14.68], "RPBE": [-7.66, -11.83, -12.64, -13.43]}}, "H2O2": {"reaction": "2 Cu(s) + H2O2(g) → Cu2O(s) + H2O(g)", "electronic energy, and free energy at 200, 300 and 400 °C with each gas at 1 bar, in eV": {"rev-vdW-DF2": [-2.42, -2.42, -2.41, -2.4], "r²SCAN+rVV10": [-2.62, -2.61, -2.61, -2.6], "optB88-vdW": [-2.62, -2.61, -2.6, -2.6], "RPBE": [-2.12, -2.12, -2.11, -2.1]}}}, "decomposition_in_the_gas": {"method": "Single points in Gaussian bases in our DFT code, on PBE0-D3(BJ) structures, for the single steps that a search with the learned potential OrbMol-v2 found likeliest. Saddles have transition-state theory's rates, and bonds that break without one a ceiling, from rejoining at every collision. Surfaces, chains and routes of several steps aren't counted, and can be far faster. Against 5 measured rates of silanes' and aluminium alkyls' eliminations at high pressure, the rates were off by a mean factor of 18.1 in ωB97M-V, 19.8 in PBE0-D3(BJ) and 86.0 in r²SCAN-D4. So ωB97M-V missed our pass mark (tenfold, with differences under 50% off and 85% right in sign). No transition metal's rate was checked, nor the slowing at low pressure. These rates aren't in the simulation.", "Cu(hfac)(vtms)": {"fastest_at_400_°C": "Cu(hfac)(vtms) → Cu(hfac) + vtms", "log10 of a ceiling on the calculated channels' forward rate per second at 200, 300 and 400 °C": {"ωB97M-V": [1.1, 4.4, 6.4], "PBE0-D3(BJ)": [-0.4, 3.1, 5.6], "r²SCAN-D4": [-4.1, 0.1, 3.0], "ωB97M(2)": [-2.0, 1.8, 4.5], "CCSD(T)": [-1.2, 2.4, 5.0]}}, "H2O2": {"fastest_at_400_°C": "H2O2 → 2 OH", "doubts": ["The total lacks H2O2 → H2 + O2, which has no rate but may be faster."], "log10 of a ceiling on the calculated channels' forward rate per second at 200, 300 and 400 °C": {"ωB97M-V": [-11.9, -8.1, -5.5], "PBE0-D3(BJ)": [-11.1, -7.5, -4.9], "r²SCAN-D4": [-10.5, -7.0, -4.5], "ωB97M(2)": [-12.1, -8.3, -5.6], "CCSD(T)": [-11.5, -7.8, -5.2]}}}}, "one_simulated_cycle": {"about": "Cycle 3 of rev-vdW-DF2's simulation at 325 °C, on each nm². Only the largest amounts are given.", "doses": [{"dose": "Cu(hfac)(vtms)", "gases_given_off_less_taken_up": {"CO2(g)": 3.3, "Cu(hfac)(vtms)(g)": -1.6, "vtms(g)": 1.6, "HF(g)": 1.1, "H2O(g)": 0.21, "CO(g)": 0.12, "C2H2(g)": 0.024}, "left_after_its_purge": {"F*": 4.8, "O*": 1.5, "CF3C(O)O*": 1.3, "CCO*": 1.1}}, {"dose": "H2O2", "gases_given_off_less_taken_up": {"HF(g)": 8.7, "H2O2(g)": -8.6, "CO2(g)": 4.3, "H2O(g)": 4.2, "CO(g)": 0.43, "O2(g)": 0.1}, "left_after_its_purge": {"O*": 8.8}}]}}